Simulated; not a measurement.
{"formula": "Ag2ZnF8", "space_group": "P2_1/c", "property": "dielectric response", "method": {"name": "r²SCAN perturbation theory, at 0 K", "program": "dft", "known_error": "In our tests against measurements, in r²SCAN, electronic permittivities under 5, in transition metals' compounds, were typically 10% off (4 crystals), and static ones under 20 were 4% off (85, mostly measured at room temperature)."}, "notes": ["In our tests on crystals that have gaps under 1.5 eV and no Pb or Bi, the electronic permittivity was up to 40% off.", "The indices and the reflectance, at normal incidence, hold well below the gap and above the vibrations, and the polarisability is by Clausius and Mossotti's relation. A single permittivity is a mean over directions, and the single index and the reflectance follow from the mean electronic permittivity. The principal indices are listed lowest first, and the birefringence is their spread.", "Tensors have x along a and y in the plane of a and b, and a Born tensor is that of the atom at its site's listed position, with a row for each direction of the field. An element's sites are numbered in the structure's order.", "The listed frequencies are harmonic, at Γ and transverse, with each degenerate set given once. Stability away from Γ wasn't calculated.", "The remaining notes are on the crystal's structure and ground state.", "In our tests on oxides and fluorides of Cu or Ag that is beyond divalent, the gap in r²SCAN was typically 45 to 65% narrower than HSE06's, which may itself be too wide."], "caution": "Some of these results are doubtful; see the notes after them.", "structure": {"cell": {"a": 5.497, "b": 5.165, "c": 10.981, "beta": 108.86}, "sites": [["Ag", "4e", 0.359, 0.2246, 0.3254], ["Zn", "2a", 0, 0, 0], ["F", "4e", 0.0577, 0.1423, 0.1795], ["F", "4e", 0.1582, 0.1997, 0.4419], ["F", "4e", 0.3353, 0.6925, 0.5319], ["F", "4e", 0.4421, 0.7347, 0.2881]], "relaxed_in": "r²SCAN", "starting_structure": "a guess, made by putting other elements into another crystal's structure, and relaxing or resizing it with learned potentials"}, "values": {"static_permittivity": 6.17, "electronic_permittivity": 3.53, "ionic_permittivity": 2.64, "refractive_index": 1.88, "principal_refractive_indices": [1.582, 1.935, 2.087], "birefringence": 0.505, "reflectance_below_the_gap": 0.093, "electronic_polarisability_Å3_per_formula_unit": 16.1, "static_permittivity_tensor": [[6.39, 0, 1.54], [0, 4.57, 0], [1.54, 0, 7.55]], "electronic_permittivity_tensor": [[3.96, 0, 0.29], [0, 2.5, 0], [0.29, 0, 4.14]], "born_charges_e": [{"site": "Ag", "mean": 2.33, "tensor": [[2.7, 0.25, 0.05], [0.14, 1.51, 0.35], [0.12, 0.19, 2.79]]}, {"site": "Zn", "mean": 2.7, "tensor": [[2.93, 0.38, 0.33], [-0.11, 2.08, 0.25], [0.19, -0.39, 3.09]]}, {"site": "F1", "mean": -1.01, "tensor": [[-0.93, -0.2, -0.69], [-0.18, -0.59, -0.42], [-0.59, -0.33, -1.5]]}, {"site": "F2", "mean": -0.97, "tensor": [[-1.33, 0.22, 0.65], [0.17, -0.62, -0.04], [0.61, -0.09, -0.96]]}, {"site": "F3", "mean": -0.97, "tensor": [[-1.08, -0.29, -0.65], [-0.26, -0.59, -0.18], [-0.71, -0.31, -1.25]]}, {"site": "F4", "mean": -0.73, "tensor": [[-0.82, 0.05, 0.47], [-0.01, -0.75, 0], [0.47, -0.05, -0.62]]}], "infrared_active_frequencies_cm-1": [60, 64, 70, 77, 87, 113, 122, 137, 168, 168, 176, 181, 184, 192, 193, 212, 232, 242, 262, 290, 293, 299, 301, 350, 356, 464, 479, 516, 529, 549, 581, 581, 597], "permittivity_that_each_adds": [0.05, 0.01, 0.0, 0.45, 0.11, 0.04, 0.01, 0.06, 0.01, 0.19, 0.06, 0.23, 0.04, 0.17, 0.21, 0.1, 0.01, 0.0, 0.01, 0.04, 0.09, 0.04, 0.06, 0.02, 0.04, 0.0, 0.04, 0.0, 0.04, 0.33, 0.01, 0.17, 0.01], "other_optical_frequencies_cm-1": [40, 66, 77, 82, 85, 114, 121, 126, 145, 156, 175, 195, 205, 221, 230, 255, 257, 262, 272, 281, 317, 323, 443, 458, 505, 529, 539, 571, 587, 628], "highest_polar_longitudinal_frequency_cm-1": 625}, "ground_state": {"method": "r²SCAN", "program": "dft", "energy_above_hull_meV_per_atom": 0, "magnetic_order": "none"}, "notes_on_the_results": {"notes": ["The least direct gap is only 1.41 eV in r²SCAN, whose gaps are usually too narrow, so the electronic permittivity and the figures that grow with it may be too large. In our tests r²SCAN's ε∞ was 7% above measurement in GaAs, but 29% in Cu₂O, whose band edge has d states.", "Of the 2.64 that the ions add to the mean permittivity, 0.45 comes from the vibration at 77 cm⁻¹ (kinetic energy 70% F and 23% Zn), 0.33 from that at 549 cm⁻¹ (75% F and 25% Ag) and 0.23 from that at 181 cm⁻¹ (48% F, 35% Zn and 17% Ag). The polar vibrations' mean frequency, weighted by what each adds and taken over inverse squares, is 139 cm⁻¹. That leaves out those under 77 cm⁻¹, which together add only 0.06.", "The lowest optical vibration's kinetic energy is 59% Ag and 41% F, and the highest one's 78% F and 22% Ag.", "The structure's symmetry forbids piezoelectricity."]}, "run_times": {"this_property": ["r²SCAN DFPT Γ-point phonons, permittivity and Born charges with their ground state (22 atoms, 90 k-points, further k-points of its own for the field's response): 4.2 min on 16 vCPUs (Intel Xeon)."]}}